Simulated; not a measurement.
{"formula": "Rb3CuGe4", "space_group": "Pmmn", "property": "band gap", "method": {"name": "HSE06, without phonons or spin–orbit coupling, but for the values that name the coupling", "program": "dft", "known_error": "In our tests on 80 compounds of Cu or Ag, HSE06 missed the measured gap by 0.35 eV on average, and was usually too narrow."}, "notes": ["HSE06's band edges were sought on its k-mesh, at points where the ground state's bands lie at or near their edges, and where its own levels pointed to a narrower gap. So a place that symmetry doesn't fix is usually taken from those bands, and is only rough.", "Coordinates of k are in the reciprocal axes of the conventional cell."], "structure": {"origin_choice": 2, "cell": {"a": 6.934, "b": 12.561, "c": 5.884}, "sites": [["Rb", "2a", 0.25, 0.25, 0.0596], ["Rb", "4e", 0.25, 0.0145, 0.6607], ["Cu", "2b", 0.25, 0.75, 0.8078], ["Ge", "4e", 0.25, 0.6441, 0.1608], ["Ge", "4f", 0.5589, 0.25, 0.547]], "relaxed_in": "r²SCAN", "starting_structure": "a calculated one from the Alexandria database"}, "values": {"band_gap_eV": 1.41, "gap_type": "indirect", "valence_top_at": "zone-boundary point k = (0.5, 0.5, 0.5)", "conduction_bottom_at": "zone-boundary point k = (0.5, 0.5, 0)", "least_direct_gap_eV": 1.68, "least_direct_gap_at": "near k = (0.39, 0.46, 0)", "band_gap_with_spin_orbit_eV": 1.42}, "ground_state": {"method": "r²SCAN", "program": "dft", "energy_above_hull_meV_per_atom": 0, "band_gap_eV": 1.15, "magnetic_order": "none"}, "notes_on_the_results": {"notes": ["The gap with spin–orbit coupling is HSE06's, plus the 0.01 eV that the coupling adds to the gap in r²SCAN on this structure."]}, "run_times": {"this_property": ["HSE06 single point with band energies (16 atoms, 32 k-points, bands at 3 k-points): 40 s on 32 vCPUs (Intel Xeon).", "r²SCAN+SOC single point with band energies (16 atoms, 16 k-points, with a search for the band edges over many further k-points): 58 s on 16 vCPUs (Intel Xeon).", "Together these used 37 vCPU-minutes.", "Of these, the runs added for a study of the band edges with spin–orbit coupling (methods run: r²SCAN+SOC) used 15 vCPU-minutes.", "A calculation may also rest on runs that weren't added for it."]}}